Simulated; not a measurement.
{"series": "dissociative adsorption, as the crystal changes (reaction: PH₂C(CH₃)₃(g) → PH₂* + C(CH₃)₃*; face: (111)-2×2 with adatoms; cover of the other sites: none; site: an adatom and the nearest rest atom)", "what_changes": "the crystal", "about": "These values are gathered from the members' own records, and the series may have further members that aren't given here. A pair of members is compared in the methods that have both. The methods disagree on it if two put it in opposite orders, each by more than any stated margin, and it's otherwise too close to tell if one is within that margin. Signs are counted likewise. A percentage is null where the mean size is within the margin. Agreement between methods doesn't show that they're right.", "quantities": [{"quantity": "the adsorption energy, in eV", "methods_and_checks": ["Plane-wave PAW DFT on slabs in the DFT code, with no zero-point terms. A learned potential proposed the structures, r²SCAN+rVV10 converged them, and any other method is a single point on those. This sort of step missed our check against measurements. Against 3 measured activation energies of hydrides' and HCl's sticking on Si(001) and Ge(001), with zero-point terms added and the lowest of our mechanisms for each, r²SCAN+rVV10 was off by 0.33 eV on average (98% of their mean size), and too low in each. On the same structures the error was 0.26 eV (77%) in HSE06-D3(BJ), 0.21 eV (62%) in rev-vdW-DF2, 0.19 eV (57%) in RPBE. An apparent activation energy of sticking is only a rough measure of the saddle's energy from the gas. RPBE has no dispersion term, so can put a state that dispersion binds, as it does a large adsorbed molecule, far too high. The methods' agreement is therefore also counted without it."], "members": [{"member": "Ge, at an adatom and the nearest rest atom (bare Ge and bare Ge)", "note": "Its own record lists a doubt.", "r²SCAN+rVV10": -0.82, "HSE06-D3(BJ)": -1.08, "rev-vdW-DF2": -0.61, "RPBE": 0.19}, {"member": "Si, at an adatom and the nearest rest atom (bare Si and bare Si)", "note": "Its own record lists a doubt.", "r²SCAN+rVV10": -1.19, "HSE06-D3(BJ)": -1.5, "rev-vdW-DF2": -0.95, "RPBE": -0.15}], "agreement": {"margin": 0.03, "all methods but RPBE": {"on_each_member's_sign": {"agree": 2, "disagree": 0}, "on_each_pair's_order": {"agree": 1, "disagree": 0}}, "all methods": {"on_each_member's_sign": {"agree": 1, "disagree": 1}, "on_each_pair's_order": {"agree": 1, "disagree": 0}}, "HSE06-D3(BJ) against r²SCAN+rVV10": {"on_each_member's_sign": {"agree": 2, "disagree": 0}, "on_each_pair's_order": {"agree": 1, "disagree": 0}, "mean_difference": -0.285, "mean_absolute_difference_as_percent_of_the_mean_size": 28.4, "mean_absolute_difference_in_changes_between_members_as_percent_of_their_mean_size": 13.5}, "rev-vdW-DF2 against r²SCAN+rVV10": {"on_each_member's_sign": {"agree": 2, "disagree": 0}, "on_each_pair's_order": {"agree": 1, "disagree": 0}, "mean_difference": 0.225, "mean_absolute_difference_as_percent_of_the_mean_size": 22.4, "mean_absolute_difference_in_changes_between_members_as_percent_of_their_mean_size": 8.1}, "RPBE against r²SCAN+rVV10": {"on_each_member's_sign": {"agree": 1, "disagree": 1}, "on_each_pair's_order": {"agree": 1, "disagree": 0}, "mean_difference": 1.02, "mean_absolute_difference_as_percent_of_the_mean_size": 102.0, "mean_absolute_difference_in_changes_between_members_as_percent_of_their_mean_size": 8.1}}}, {"quantity": "the reaction energy, in eV", "methods_and_checks": ["Plane-wave PAW DFT on slabs in the DFT code, with no zero-point terms. A learned potential proposed the structures, r²SCAN+rVV10 converged them, and any other method is a single point on those. This sort of step missed our check against measurements. Against 3 measured activation energies of hydrides' and HCl's sticking on Si(001) and Ge(001), with zero-point terms added and the lowest of our mechanisms for each, r²SCAN+rVV10 was off by 0.33 eV on average (98% of their mean size), and too low in each. On the same structures the error was 0.26 eV (77%) in HSE06-D3(BJ), 0.21 eV (62%) in rev-vdW-DF2, 0.19 eV (57%) in RPBE. An apparent activation energy of sticking is only a rough measure of the saddle's energy from the gas. RPBE has no dispersion term, so can put a state that dispersion binds, as it does a large adsorbed molecule, far too high. The methods' agreement is therefore also counted without it."], "members": [{"member": "Ge, at an adatom and the nearest rest atom (bare Ge and bare Ge)", "note": "Its own record lists a doubt.", "r²SCAN+rVV10": -1.37, "HSE06-D3(BJ)": -1.59, "rev-vdW-DF2": -1.01, "RPBE": -0.42}, {"member": "Si, at an adatom and the nearest rest atom (bare Si and bare Si)", "note": "Its own record lists a doubt.", "r²SCAN+rVV10": -2.47, "HSE06-D3(BJ)": -2.74, "rev-vdW-DF2": -2.25, "RPBE": -1.55}], "agreement": {"margin": 0.03, "all methods but RPBE": {"on_each_member's_sign": {"agree": 2, "disagree": 0}, "on_each_pair's_order": {"agree": 1, "disagree": 0}}, "all methods": {"on_each_member's_sign": {"agree": 2, "disagree": 0}, "on_each_pair's_order": {"agree": 1, "disagree": 0}}, "HSE06-D3(BJ) against r²SCAN+rVV10": {"on_each_member's_sign": {"agree": 2, "disagree": 0}, "on_each_pair's_order": {"agree": 1, "disagree": 0}, "mean_difference": -0.245, "mean_absolute_difference_as_percent_of_the_mean_size": 12.8, "mean_absolute_difference_in_changes_between_members_as_percent_of_their_mean_size": 4.5}, "rev-vdW-DF2 against r²SCAN+rVV10": {"on_each_member's_sign": {"agree": 2, "disagree": 0}, "on_each_pair's_order": {"agree": 1, "disagree": 0}, "mean_difference": 0.29, "mean_absolute_difference_as_percent_of_the_mean_size": 15.1, "mean_absolute_difference_in_changes_between_members_as_percent_of_their_mean_size": 12.7}, "RPBE against r²SCAN+rVV10": {"on_each_member's_sign": {"agree": 2, "disagree": 0}, "on_each_pair's_order": {"agree": 1, "disagree": 0}, "mean_difference": 0.935, "mean_absolute_difference_as_percent_of_the_mean_size": 48.7, "mean_absolute_difference_in_changes_between_members_as_percent_of_their_mean_size": 2.7}}}]}